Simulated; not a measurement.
{"formula": "NaMgH3", "space_group": "Pnma", "property": "Raman spectrum", "method": {"name": "harmonic modes at Γ, from force constants, Born charges and Raman tensors by perturbation theory in r²SCAN, with Placzek's formula for a powder's areas at 532 nm and 300 K, off resonance", "program": "The DFT code, with our own scripts for the modes, their symmetries and their areas", "known_error": "In our tests on 40 insulators, half of 110 measured Raman lines were met within 1.4%, and nine in ten within 7%; the line of largest area was the one that is measured strongest in 8 of 10 crystals (whose spectra we took from memory), and no efficiency was set against a measured one."}, "notes": ["Strongest means of largest area. Widths aren't calculated, and a narrow line may stand taller.", "Only a few kinds of bond are examined in naming a mode's motion, so it may also stretch others.", "The remaining notes are on the crystal's structure and ground state.", "The gap in r²SCAN is typically 20 to 30% too narrow, by our tests."], "structure": {"cell": {"a": 5.415, "b": 7.604, "c": 5.333}, "sites": [["Na", "4c", 0.0317, 0.25, 0.5061], ["Mg", "4a", 0, 0, 0], ["H", "4c", -0.0245, 0.25, 0.08], ["H", "8d", 0.2075, 0.5418, 0.2938]], "relaxed_in": "r²SCAN", "starting_structure": "a measured one from the Crystallography Open Database"}, "values": {"lines_allowed_by_symmetry": 24, "strongest_line_cm-1": 554, "strongest_line_percent_of_area": 29, "strongest_line_efficiency_1e-9_per_cm_per_sr": 37, "total_efficiency_1e-9_per_cm_per_sr": 130, "lines": [{"frequency_cm-1": 123, "symmetry": "Ag", "area_percent_of_strongest": 12, "kinetic_energy_and_motion": "Na 99%"}, {"frequency_cm-1": 136, "symmetry": "B2g", "area_percent_of_strongest": 2, "kinetic_energy_and_motion": "Na 100%"}, {"frequency_cm-1": 148, "symmetry": "B3g", "area_percent_of_strongest": 3, "kinetic_energy_and_motion": "Na 99%"}, {"frequency_cm-1": 158, "symmetry": "Ag", "area_percent_of_strongest": 4, "kinetic_energy_and_motion": "Na 95%"}, {"frequency_cm-1": 164, "symmetry": "B2g", "area_percent_of_strongest": "<1", "kinetic_energy_and_motion": "Na 100%"}, {"frequency_cm-1": 178, "symmetry": "B1g", "area_percent_of_strongest": "<1", "kinetic_energy_and_motion": "Na 99%"}, {"frequency_cm-1": 364, "symmetry": "Ag", "area_percent_of_strongest": 65, "kinetic_energy_and_motion": "H 95%"}, {"frequency_cm-1": 390, "symmetry": "B2g", "area_percent_of_strongest": 49, "kinetic_energy_and_motion": "H 100%"}, {"frequency_cm-1": 406, "symmetry": "B1g", "area_percent_of_strongest": 4, "kinetic_energy_and_motion": "H 100%"}, {"frequency_cm-1": 554, "symmetry": "Ag", "area_percent_of_strongest": 100, "kinetic_energy_and_motion": "H 99%"}, {"frequency_cm-1": 654, "symmetry": "B3g", "area_percent_of_strongest": 3, "kinetic_energy_and_motion": "H 99%"}, {"frequency_cm-1": 687, "symmetry": "Ag", "area_percent_of_strongest": 31, "kinetic_energy_and_motion": "H 100%"}, {"frequency_cm-1": 717, "symmetry": "B1g", "area_percent_of_strongest": 7, "kinetic_energy_and_motion": "H 99%"}, {"frequency_cm-1": 755, "symmetry": "B2g", "area_percent_of_strongest": 2, "kinetic_energy_and_motion": "H 100%"}, {"frequency_cm-1": 894, "symmetry": "B2g", "area_percent_of_strongest": "<1", "kinetic_energy_and_motion": "H 100%"}, {"frequency_cm-1": 934, "symmetry": "B3g", "area_percent_of_strongest": "<1", "kinetic_energy_and_motion": "H 100%"}, {"frequency_cm-1": 947, "symmetry": "Ag", "area_percent_of_strongest": 13, "kinetic_energy_and_motion": "H 100%"}, {"frequency_cm-1": 967, "symmetry": "B2g", "area_percent_of_strongest": 10, "kinetic_energy_and_motion": "H 100%"}, {"frequency_cm-1": 1126, "symmetry": "Ag", "area_percent_of_strongest": 11, "kinetic_energy_and_motion": "H 100%; stretches Mg–H"}, {"frequency_cm-1": 1136, "symmetry": "B1g", "area_percent_of_strongest": 7, "kinetic_energy_and_motion": "H 100%; stretches Mg–H"}, {"frequency_cm-1": 1136, "symmetry": "B3g", "area_percent_of_strongest": 22, "kinetic_energy_and_motion": "H 100%; stretches Mg–H"}, {"frequency_cm-1": 1399, "symmetry": "B1g", "area_percent_of_strongest": 2, "kinetic_energy_and_motion": "H 100%; stretches Mg–H"}, {"frequency_cm-1": 1450, "symmetry": "B2g", "area_percent_of_strongest": "<1", "kinetic_energy_and_motion": "H 100%; stretches Mg–H"}, {"frequency_cm-1": 1491, "symmetry": "B3g", "area_percent_of_strongest": "<1", "kinetic_energy_and_motion": "H 100%; stretches Mg–H"}], "optical_modes_by_where_symmetry_allows_them": {"Raman": "7Ag + 5B1g + 7B2g + 5B3g", "infrared": "9B1u + 7B2u + 9B3u", "neither Raman nor infrared": "8Au"}, "mean_electronic_permittivity": 3.33}, "ground_state": {"method": "r²SCAN", "program": "dft", "energy_above_hull_meV_per_atom": 0, "magnetic_order": "none"}, "notes_on_the_results": {"notes": ["In the vibration at 554 cm⁻¹, with the largest move of an atom taken as 0.1 Å, the first-order changes of length include +0.01 to +0.02 Å for Mg–H (1.95 Å long) and −0.07 to +0.01 Å for Na–H (2.29 to 2.67 Å long, and changing most at 2.45).", "For the three strongest lines, the sites with at least 15% of the kinetic energy are: H1 (59%) and H2 (41%) in the Ag line at 554 cm⁻¹; H2 (83%) in the Ag line at 364 cm⁻¹; H1 (52%) and H2 (48%) in the B2g line at 390 cm⁻¹. An element's sites are numbered in the structure's order.", "A separate calculation of its harmonic spectrum, by frozen waves, found no imaginary mode at its own wavevectors."]}, "run_times": {"this_property": ["r²SCAN DFPT Γ-point phonons, permittivity and Born charges with their ground state (20 atoms, 36 k-points, further k-points of its own for the field's response): 14 s on 16 vCPUs (AMD EPYC).", "r²SCAN DFPT Raman tensors and χ⁽²⁾ with their ground state (20 atoms, 18 k-points, 48-point k-mesh for the density and further k-points of its own for the field's response): 22 s on 16 vCPUs (AMD EPYC).", "Together these used 9.6 vCPU-minutes."]}}